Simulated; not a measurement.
{"fragment": "N", "formula": "N", "face": "Rh(100)", "about": "Part of a network of reactions for the thermal atomic layer deposition of Rh on itself. The slab was cut from the crystal at rev-vdW-DF2's lattice (a = 3.811 Å), and is 7.6 Å thick, with its lowest 60% of atoms held. In rev-vdW-DF2 its surface energy is 14% above that of the lowest face that was tried, (111). In rev-vdW-DF2's tests of this slab with Cl, CO and an adatom, a finer k-mesh than the energies' moved an energy of adsorption by up to 0.01 eV (0.6%), a wider cell (where the site was the same) by 0.007 eV (0.4%), and more held layers by 0.02 eV (1.1%), where the percentages are of those energies' mean size.", "method": "Plane-wave PAW DFT. rev-vdW-DF2 made the structures and vibrations, from starts that learned potentials proposed, and r²SCAN+rVV10, optB88-vdW and RPBE are single points on those structures. optB88-vdW is close kin to rev-vdW-DF2, so their agreement shows little, and RPBE has no dispersion, so it binds large fragments too weakly. A star marks what is adsorbed. Each fragment is alone in its cell on a clean face, where a film that grows is crowded and rough. Energies are electronic, with no zero-point energy unless they say so. The slab is Rh80, with its lowest 48 atoms held, in a cell of 1.16 nm² by 22.5 Å, with a dipole correction. Its k-mesh is 2×2 shifted for structures and 3×3 for energies, which are extrapolated from a Gaussian smearing of 0.2 eV. Each energy had a search for lower electronic states. rev-vdW-DF2's also tested for a magnet, and the other methods have spin only where it found one. Free molecules and solids were relaxed in rev-vdW-DF2 too, in cells and meshes of their own, and each method has one cutoff for them and the slab. Atoms count as bonded within 1.22 times the sum of their covalent radii plus 0.1 Å, and hollows of different stacking aren't told apart. Wavenumbers are with the slab held still, so by the reduced mass the stretch of a bond to one of its atoms is too low, by up to about half where that atom is much the lighter.", "search": "The learned potential PET-MAD relaxed 32 starts, which were made by docking it at random sites. Another learned potential relaxed 48 more starts. DFT relaxed 3 of the proposed structures.", "known_errors": ["Against 9 binding energies of H, O and small molecules on Ru, Rh and Ir, derived from measurements, the mean absolute error was 0.33 eV (29% of the mean size) in rev-vdW-DF2, 0.49 (43%) in r²SCAN+rVV10, 0.33 (29%) in optB88-vdW and 0.29 (25%) in RPBE. In rev-vdW-DF2, all of them were too strong. RPBE's error is mostly that of NH₃ and two alkanes, which it binds too weakly or not at all. In rev-vdW-DF2, 7 differences between them of over 0.2 eV (0.61 on average) were 25% off, and 100% had the right sign. So rev-vdW-DF2 missed our pass mark (0.2 eV and 25%, with differences under 50% off and 85% right in sign). Trends between faces are barely tested. No measured case had a halogen, a precursor or a large ligand, or was on Mo or a compound.", "A random 75 early fragments were searched again, about three times as hard and from another seed. In rev-vdW-DF2 that found a state over 0.1 eV lower (3% of a mean formation energy) in 6 of them, by at most 0.8 eV. The larger ones among them had had about 50 to 65 starts on PET-MAD, where later ones have 112."], "formation_energy_eV": {"reaction": "NH3(g) → N* + 1.5 H2(g)", "rev-vdW-DF2": 0.26, "r²SCAN+rVV10": 0.29, "optB88-vdW": 0.27, "RPBE": 0.68, "range": "0.42 eV, 112% of their mean size (0.03 eV without RPBE)", "signs": "agree"}, "in_rev-vdW-DF2": {"bonded": "N to 4 Rh", "bonds_to_the_slab_Å": {"N1–Rh(s)": [2.02, 2.02, 2.02, 2.02]}, "bader_charge_e": -0.78, "work_function_eV": {"clean": 5.37, "with_it": 5.42}, "d_band_centre_of_the_bonded_atoms_when_clean_eV": -1.69, "largest_move_of_a_slab_atom_Å": 0.08, "wavenumbers_cm-1": "332 333 361", "poses_and_their_eV_above_it_on_the_structures_mesh": [["N to 4 Rh", 0.0], ["N to 2 Rh", 0.59]], "structure_Å": "N1 0.00 0.00 0.78; Rh(s) 1.34 1.34 0.08; Rh(s) 1.34 -1.34 0.08; Rh(s) -1.34 1.34 0.07; Rh(s) -1.34 -1.34 0.07"}, "run_times": ["a search for a fragment's poses with the learned potential PET-MAD (81 atoms): 38 s on 16 vCPUs (AMD EPYC).", "relaxations with a learned potential, and not DFT (81 atoms): 4 s on one shared H100.", "rev-vdW-DF2 relaxation of a slab, 4 runs (80 to 81 atoms): 67 to 115 s each on 16 vCPUs (AMD EPYC, Intel Xeon).", "rev-vdW-DF2 single point on a slab, with a search for lower electronic states, 3 runs (80 to 81 atoms): 26 to 1,052 s each on 16 vCPUs (AMD EPYC, Intel Xeon).", "r²SCAN+rVV10 single point on a slab, with a search for lower electronic states, 2 runs (80 to 81 atoms): 233 to 309 s each on 16 vCPUs (Intel Xeon).", "optB88-vdW single point on a slab, with a search for lower electronic states, 2 runs (80 to 81 atoms): 39 to 98 s each on 16 vCPUs (AMD EPYC, Intel Xeon).", "RPBE single point on a slab, with a search for lower electronic states, 2 runs (80 to 81 atoms): 41 to 116 s each on 16 vCPUs (Intel Xeon).", "rev-vdW-DF2 force constants of an adsorbate by finite differences in the DFT code (81 atoms): 283 s on 16 vCPUs (Intel Xeon)."]}